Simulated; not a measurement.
{"formula": "RbI2Br", "space_group": "Cm", "property": "spin–orbit splittings at the band edges", "method": {"name": "r²SCAN with spin–orbit coupling", "program": "dft", "known_error": "In our tests on 11 semiconductors with no atom heavier than tellurium, r²SCAN's split-off energies were typically 5% under the measured ones (in Carrier and Wei, arXiv:cond-mat/0403409), while its gaps are usually too narrow, and its spin splittings have had only one test against measurement (Sakano et al., arXiv:1205.3005)."}, "notes": ["The bands, and so the gap, were made self-consistent with spin–orbit coupling, with no atom moved.", "Coordinates of k are in the reciprocal axes of the conventional cell.", "The remaining notes are on the crystal's structure and ground state.", "The gap of a halide in r²SCAN+rVV10 is typically 25 to 35% too narrow, by our tests.", "With spin–orbit coupling a gap in r²SCAN+rVV10 is usually too narrow, so it needn't be nearer the real one than the gap without."], "caution": "The crystal's structure or ground state is in some doubt; see the notes after the results.", "structure": {"cell": {"a": 10.393, "b": 5.602, "c": 5.843, "beta": 77.22}, "sites": [["Rb", "2a", 0, 0, 0], ["I", "2a", 0.2986, 0, 0.3035], ["I", "2a", 0.5005, 0, 0.5644], ["Br", "2a", 0.6903, 0, 0.8385]], "relaxed_in": "r²SCAN+rVV10", "starting_structure": "a calculated one from the Alexandria database"}, "values": {"r²SCAN_gap_without_the_coupling_eV": 1.75, "r²SCAN_gap_with_the_coupling_eV": 1.55, "valence_top_at": "near k = (0.99, 0.01, 0.5)", "conduction_bottom_at": "near k = (0.44, 0.01, 0.23)", "valence_spin_splitting_meV": 1, "valence_spin_splitting_coefficient_α_eV_Å": "under 0.05", "conduction_spin_splitting_meV": 13}, "ground_state": {"method": "r²SCAN+rVV10", "program": "dft", "energy_above_hull_meV_per_atom": 55, "magnetic_order": "none"}, "notes_on_the_results": {"notes": ["Without the coupling, neither edge is a threefold level that lies clear of the other bands, so no split-off energy is given.", "Spins at the valence edge: the band's two branches lie 1.0 meV apart. The edge lies 0.013 Å⁻¹ from the zone-boundary point k = (1, 0, 0.5), where time reversal makes them meet, and under 1 meV higher than the band there. Near that point they have no splitting that is linear in k, or one with a coefficient under 0.05 eV Å. The fit gives about 0.043, which is too small to be resolved here.", "Spins at the conduction edge: the band's two branches lie 13 meV apart, with their spins along [0 1 0]. The edge is a valley away from the k-points at which time reversal makes them meet, so it has no linear coefficient. Of such points the band comes nearest to the edge at the zone-boundary point k = (0, 0, 0.5), 81 meV higher, near which its branches part by 2αk, with α of 0.07 eV Å along [0 1 0], under 0.05 roughly along [0 0 1], and next to nothing at right angles to both.", "The remaining notes are on the crystal's structure and ground state.", "The crystal's relaxation moved far from the starting structure.", "The crystal lies 55 meV per atom above another structure of this formula, one built by analogy in space group Pnma."]}, "run_times": {"this_property": ["r²SCAN single point, 2 runs (4 atoms): 12 s (60 k-points) and 22 s (288 k-points) on 4 vCPUs (Intel Xeon).", "r²SCAN single point with band energies, 3 runs (4 atoms, 60 k-points): from 17 s (bands at 54 k-points) to 31 s (bands at 123 k-points) on 4 vCPUs (Intel Xeon), summing to 66 s.", "r²SCAN+SOC single point with band energies (4 atoms, 60 k-points, with a search for the band edges over many further k-points): 47 s on 16 vCPUs (Intel Xeon).", "Together these used 19 vCPU-minutes."]}}